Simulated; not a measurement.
{"formula": "C2H5N3O4S2", "space_group": "P2_12_12_1", "property": "relaxed structure and formation energy", "method": {"name": "r²SCAN+rVV10", "program": "dft", "known_error": "On molecular and organic crystals with hydrogen in our tests, none with a Hubbard U, it put 14 formation energies 0.1 eV per atom below their measured enthalpies, and made volumes 5% too small, on average. Its competing phases and elements may have used any of our builds. Put on one zero, their energies agreed within 0.13 meV per atom in nine of ten, but about one magnetic run in fifty ended in another state."}, "notes": ["The hull is built from a list of measured and predicted phases of these elements, in the same method. Most of those were relaxed by a learned potential and then loosely by DFT, which in a few left the potential's cell as it was.", "The formation energy leaves out zero-point energy, which matters with so much hydrogen, and in our tests those of compounds rich in N–H bonds lay 0.06 to 0.19 eV per atom below their measured enthalpies.", "The cohesive energy is relative to free atoms, and not to free molecules.", "An organic compound can lie far above the hull and still keep, since its bonds change only over high barriers.", "The groups are judged by their atoms' distances, and leave out bonds to metals.", "A label such as C1 counts that element's sites, in the structure's order.", "The formation energy is relative to graphite, H₂ molecules, O₂ molecules, N₂ molecules and orthorhombic S₈.", "Our list of phases has no other structure of this formula, so none was compared.", "In a crystal of molecules, the gap in r²SCAN+rVV10 was typically 35 to 45% narrower than by G₀W₀ in our tests."], "values": {"formation_energy_eV_per_atom": -0.576, "energy_above_hull_meV_per_atom": 168, "cohesive_energy_eV_per_atom": 4.27, "band_gap_eV": 4.34, "gap_is_direct": false, "least_direct_gap_eV": 4.35, "density_g_per_cm3": 1.97, "volume_Å3_per_atom": 10.48, "magnetic_order": "none", "covalent_groups_of_non_metals_per_formula_unit": {"C2H4N3S": 1, "HSO4": 1}, "dimensions_of_bonding": 0, "is_polar": false, "nearest_neighbours_Å": {"H–O": 1.01, "H–N": 1.02, "C–H": 1.08, "C–N": 1.29, "O–S": 1.45, "C–S": 1.73}, "neighbours": {"C1": "1 H at 1.08 Å, 1 N at 1.29 Å and 1 S at 1.73 Å (N–C–S 115°)", "C2": "2 N at 1.31 and 1.34 Å (125° apart) and 1 S at 1.73 Å", "H1 and H5": "1 N at 1.02 Å, facing 1 O at 1.82 to 1.85 Å (N–H···O 174 to 175°)", "H2": "1 N at 1.03 Å, facing 1 O at 1.72 Å (N–H···O 165°)", "H3": "1 C at 1.08 Å", "H4": "1 O at 1.01 Å, facing 1 O at 1.59 Å (O–H···O 170°)", "O1": "1 H at 1.01 Å and 1 S at 1.58 Å", "O2, O3 and O4": "1 S at 1.45 to 1.47 Å", "N1": "1 H at 1.03 Å, 1 C at 1.34 Å and 1 N at 1.36 Å (C–N–N 117°)", "N2": "2 H at 1.02 Å (119° apart) and 1 C at 1.31 Å", "N3": "1 C at 1.29 Å and 1 N at 1.36 Å (C–N–N 110°)", "S1": "4 O at 1.45 to 1.58 Å", "S2": "2 C at 1.73 Å (88° apart)"}, "lowest_mixture_of_other_formulas": [{"formula": "C3H3O3N3", "space_group": "C2/c", "share_of_atoms": 0.417, "formation_energy_eV_per_atom": -0.711, "structure_is_from": "the Materials Project"}, {"formula": "(NH4)2SO4", "space_group": "Pna2_1", "share_of_atoms": 0.391, "formation_energy_eV_per_atom": -0.92, "structure_is_from": "the Materials Project"}, {"formula": "S", "share_of_atoms": 0.099}, {"formula": "CO2", "space_group": "Pa-3", "share_of_atoms": 0.062, "formation_energy_eV_per_atom": -1.384, "structure_is_from": "the Materials Project"}, {"formula": "N2", "space_group": "P4_2/mnm", "share_of_atoms": 0.031, "formation_energy_eV_per_atom": -0.047, "structure_is_from": "the Materials Project"}], "energy_above_that_mixture_meV_per_atom": 168}, "measured": ["Measured at 120 K: a = 5.200 Å, b = 10.224 Å and c = 13.062 Å (Matulková et al., CrystEngComm, 2013; COD 7214027). The relaxed volume is 3.4% smaller. In the measured cell, the relaxed fractional coordinates put every atom but H within 0.10 Å of its measured place, and every H within 0.30 Å. A measured place of H is often rough, above all where it was found with X-rays, which hardly see H and put it too near the atom that it is bonded to.", "Measured: volume 10.85 Å³/atom (120 K, diffraction)."], "structure": {"cell": {"a": 5.116, "b": 10.153, "c": 12.91}, "sites": [["C", "4a", 0.0716, 0.1644, 0.3715], ["C", "4a", 0.1825, 0.8625, 0.1467], ["H", "4a", -0.0042, 0.0564, 0.7115], ["H", "4a", 0.1101, 0.455, 0.4448], ["H", "4a", 0.151, 0.0658, 0.3695], ["H", "4a", 0.1723, 0.1705, 0.9717], ["H", "4a", 0.1855, 0.9481, 0.6364], ["O", "4a", 0.1068, 0.133, 0.9041], ["O", "4a", 0.2003, 0.4333, 0.0104], ["O", "4a", 0.2298, 0.2174, 0.0869], ["O", "4a", 0.2307, 0.4101, 0.1986], ["N", "4a", 0.036, 0.3715, 0.4096], ["N", "4a", 0.1565, 0.0398, 0.6666], ["N", "4a", 0.1819, 0.2607, 0.4192], ["S", "4a", 0.2008, 0.6427, 0.5976], ["S", "4a", 0.2209, 0.7025, 0.1895]], "relaxed_in": "r²SCAN+rVV10", "before_relaxation": {"source": "a measured one from the Crystallography Open Database", "space_group": "P2_12_12_1", "cell": {"a": 5.2, "b": 10.224, "c": 13.062}, "sites": [["C", "4a", 0.0692, 0.1645, 0.3712], ["C", "4a", 0.1725, 0.8631, 0.1463], ["H", "4a", 0.046, 0.051, 0.701], ["H", "4a", 0.09, 0.436, 0.437], ["H", "4a", 0.123, 0.082, 0.37], ["H", "4a", 0.169, 0.17, 0.954], ["H", "4a", 0.196, 0.969, 0.637], ["O", "4a", 0.1118, 0.1339, 0.9048], ["O", "4a", 0.2132, 0.4353, 0.0139], ["O", "4a", 0.241, 0.2206, 0.0863], ["O", "4a", 0.249, 0.4091, 0.1984], ["N", "4a", 0.0399, 0.3699, 0.4093], ["N", "4a", 0.1706, 0.0397, 0.6655], ["N", "4a", 0.1814, 0.2571, 0.4194], ["S", "4a", 0.1886, 0.642, 0.5984], ["S", "4a", 0.2153, 0.7048, 0.1902]]}}, "notes_on_the_results": {"notes": ["DFT reaches this structure both by itself and after a learned potential has taken the relaxation's first steps. No distortion of lower symmetry was looked for, except any that an order of spins or orbitals brings, so the crystal may be unstable against one.", "The strongest bonds, judged by their lengths, form separate C₂H₄N₃S and HSO₄ groups, and the shortest contact between those is H–O at 1.59 Å. That joins two of one kind of part, and not parts of different kinds. Between atoms other than H it is O–O at 2.59 Å.", "The relaxed crystal is itself among the listed phases, and the Materials Project or the COD lists a sample in its space group.", "No moments survive from a start with parallel spins.", "The band gap is indirect, from a point near k = (0.4, 0, 0) to the zone-boundary point k = (0, 0, 0.5). The least direct gap lies at a point near k = (0.36, 0, 0). Here k is in the reciprocal axes of the conventional cell."]}, "run_times": {"relaxation_and_ground_state": ["The learned potential PET-MAD, first guess at the structure, which DFT may not use (64 atoms): 29 s on 4 vCPUs (AMD EPYC).", "r²SCAN+rVV10 single point, 2 runs (64 atoms, 16 k-points, spin-polarised): 36 to 49 s each on 16 vCPUs (Intel Xeon).", "r²SCAN+rVV10 relaxation, 3 runs (64 atoms): from 16 s (60 k-points, 2 steps) to 47 s (16 k-points, 13 steps) on 16 vCPUs (AMD EPYC), summing to 1.8 min.", "r²SCAN+rVV10 single point with band energies, 2 runs (64 atoms, 16 k-points): 51 s (bands at 52 k-points) and 55 s (bands at 17 k-points) on 16 vCPUs (Intel Xeon).", "Together these used 82 vCPU-minutes."]}}